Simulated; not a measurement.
{"formula": "CoNi2ZnN", "space_group": "P4/mmm", "property": "optical response and colour of a metal", "method": {"name": "r²SCAN", "program": "dft", "known_error": "In our tests on 21 metals, its reflectance near 633 nm missed the measured one by 4 percentage points in the median, but by 19 to 28 in copper, TiN and AuAl₂, and in an earlier test by 38 in VN."}, "notes": ["The spectrum is that of independent particles, without local fields or spin–orbit coupling. The free electrons' damping isn't calculated, but taken as 0.1 eV. The transitions between bands are smeared by 0.1 eV, and their lifetimes, which would smooth peaks and dips, are left out.", "A reflectance is a flat surface's at normal incidence, and the colour is that of its mirror reflection in daylight. They and ε are means over polarisations. The film is free-standing and has that mean ε, and the sunlight is AM1.5G. The sphere is far smaller than the wavelength, and a value for a range is a mean over photon energy. The dip is the lowest clear local minimum from 390 to 750 nm, and its place is only rough.", "These are the figures of the magnetic order that is given, and can change much with that order. The plasma energy and colour can be far off if the moments are false.", "The lowest plasmon is taken as the first energy at which ε₁ rises through zero with an ε₂ under 2, or under 5 if that zero is sharp. The strongest peak of energy loss can lie far higher. Over 8 eV ε₁ often grazes zero, so the plasmon can be many eV wide, and another zero could have counted. Its energy hasn't been tested against measurement.", "The remaining notes are on the crystal's structure and ground state.", "r²SCAN can give a metal moments that are too large, or that the real one lacks, and can choose the wrong order."], "values": {"unscreened_plasma_energy_of_free_electrons_eV": 3.1, "least_unscreened_plasma_energy_over_polarisations_eV": 2.95, "polarisation_of_plasmon_and_onset": "along c", "lowest_plasmon_eV": 11.79, "interband_onset_eV": null, "reflectance_percent": {"450 nm": 36, "550 nm": 40, "633 nm": 44, "650 nm": 45}, "permittivity_at_633_nm": {"ε1": 2.0, "ε2": 13}, "dip_in_reflectance": {"wavelength_nm": 470, "reflectance_percent": 35}, "interband_ε2": {"0.5 eV": 30, "0.75 eV": 27, "1 eV": 27, "1.25 eV": 24, "1.5 eV": 20, "2 eV": 12, "3 eV": 10, "5 eV": 13}, "colour_CIELAB": {"L*": 70, "a*": 1, "b*": 6, "C*": 6}, "sunlight_absorbed_by_an_opaque_piece_percent": 52, "daylight_through_a_10_nm_film_percent": 37, "width_of_hyperbolic_range_eV": 0.0, "absorption_of_a_small_sphere_in_water_um2_per_um3": {"400 to 700 nm": 16, "700 to 1350 nm": 6.4}, "mean_interband_ε2_from_800_to_2500_nm": 25}, "structure": {"cell": {"a": 3.753, "c": 3.681}, "sites": [["Co", "1a", 0, 0, 0], ["Ni", "2e", 0, 0.5, 0.5], ["Zn", "1c", 0.5, 0.5, 0], ["N", "1b", 0, 0, 0.5]], "relaxed_in": "r²SCAN", "starting_structure": "a calculated one from the Alexandria database"}, "ground_state": {"method": "r²SCAN", "program": "dft", "energy_above_hull_meV_per_atom": 0, "magnetic_order": "ferromagnetic"}, "notes_on_the_results": {"notes": ["The free electrons' plasma energy is 3.10 eV (3.0 across c and 3.4 along c). The plasmon is given for light polarised along c, where the crystal conducts best. That polarisation's ε₁ first rises through zero at 0.67 eV, but with an ε₂ of 28 that is too damped to count as a plasmon. The lowest zero that is sharp, or has little loss, is the plasmon at 11.79 eV.", "Up to 8 eV, the mean ε₂ of the transitions between bands has local peaks of 13 at 3.6 eV and 13 at 5.0 eV. For light polarised along c, the ε₂ of the transitions between bands is already over 1 at 0.3 eV, the lowest energy that is looked at, so no onset is given. A clear window, in which it stays under 1 just above the plasmon, is looked for only where the plasmon lies under 5 eV.", "The absorption of a small sphere of it in water has no strong, clear peak between 0.5 and 5 eV, but rises to 36 μm² per μm³ by 5 eV. The sphere's plasmon needs ε₁ near −3.5 and a small ε₂.", "From 1.24 eV to 1.55 eV, ε₁ is negative for one polarisation and positive for another, and that is the widest of several such stretches. But to count as hyperbolic it has to be larger in size than ε₂ in both, and no such range is 0.05 eV wide. Within that stretch it comes nearest at 1.44 eV, where ε is −1.1 + 20i across c and 7.8 + 23i along c."]}, "run_times": {"this_property": ["r²SCAN single point with independent-particle optics (5 atoms, 1,694 k-points, 847-point k-mesh for the optics, 71 bands, k·p interpolation between the k-points, spin-polarised): 76 s on 4 vCPUs (AMD EPYC)."]}}